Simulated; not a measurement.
{"formula": "SbP5", "space_group": "Cm", "property": "refractive index and optical absorption", "method": {"name": "r²SCAN+rVV10 by independent particles, moved to HSE06's gap, without excitons, local fields, phonons or spin–orbit coupling", "program": "dft", "known_error": "In our tests on 54 crystals with direct gaps over 1.2 eV, it missed the refractive index measured below the gap by 3% on average, while Abbe numbers were about a quarter too high, and absorption near the edge was often only half the measured."}, "notes": ["Local fields would lower the index and the absorption most for light polarised perpendicular to its layers. In our tests on four layered semiconductors, that index less the one within the layers was 0.2 to 0.6 too high, so a large birefringence may be half the real one, and a small one many times too small or of the wrong sign. If p, d or f levels of Sb form a band edge, spin–orbit coupling mixes them, which can brighten a weak or forbidden transition, though not one that parity forbids, and can shrink the spread between polarisations.", "The onsets share the error of HSE06's gap. In our tests on 150 semiconductors to which it gave 1 to 4 eV, HSE06 missed the measured gap by 0.3 eV on average, and was up to about 1 eV too narrow in ionic ones.", "Coordinates of k are in the reciprocal axes of the conventional cell.", "The remaining notes are on the crystal's structure and ground state.", "Without spin–orbit coupling, a narrow gap in r²SCAN+rVV10 of a compound of Sb, Te, Hg or Tl can be too wide as well as too narrow."], "caution": "Some of these results are doubtful; see the notes after them.", "structure": {"cell": {"a": 14.8, "b": 3.424, "c": 6.006, "beta": 113.41}, "sites": [["Sb", "2a", 0, 0, 0], ["P", "2a", 0.0287, 0, 0.5974], ["P", "2a", 0.32, 0, 0.1158], ["P", "2a", 0.3652, 0, 0.8025], ["P", "2a", 0.633, 0, 0.6382], ["P", "2a", 0.7139, 0, 0.0394]], "relaxed_in": "r²SCAN+rVV10", "starting_structure": "a calculated one from the Alexandria database"}, "values": {"refractive_index_at_long_wavelengths": 3.46, "electronic_permittivity": 12.0, "refractive_index_at_589_nm": 3.67, "refractive_index_at_589_nm_by_polarisation": {"nearly perpendicular to the ab plane": 3.07, "at 6° from a": 3.94, "along b": 4.02}, "birefringence_at_long_wavelengths": 0.318, "birefringence_at_589_nm": 0.945, "abbe_number": null, "onset_of_direct_absorption_at_1_per_μm_eV": 1.35, "onset_above_band_gap_eV": 0.32, "onset_of_direct_absorption_at_10_per_μm_eV": 1.67, "direct_absorption_at_589_nm_per_μm": 17, "efficiency_of_an_ideal_solar_cell_0.5_μm_thick_by_direct_absorption_percent": 23.4}, "ground_state": {"method": "r²SCAN+rVV10", "program": "dft", "energy_above_hull_meV_per_atom": 100, "magnetic_order": "none"}, "notes_on_the_results": {"notes": ["Every transition is moved up by 0.38 eV, which makes the least direct gap 1.27 eV, as in HSE06. The band gap in HSE06 is 1.03 eV, and without phonons nothing is absorbed between the two.", "The transition across r²SCAN+rVV10's least direct gap, at the zone-boundary point k = (1, 0, −0.5), is weak: its Kane energy 2|p|²/m is 0.02 eV, as a mean over polarisations. The first transition at that point whose mean Kane energy is 1 eV or more lies 0.90 eV higher.", "Some polarisation reaches 1 per μm at 1.33 eV, and at 1.62 eV all of them do, a spread of 0.29 eV. The first polarisation lies nearly perpendicular to the ab plane and the last along b, 90° apart.", "Up to 8 eV, the mean ε₂, smoothed, has peaks of 7.2 at 1.8 eV and 17 at 4.5 eV.", "Light of 589 nm lies above the direct gap, so the index there is the real part of a complex one, which we haven't tested and which can change fast with the wavelength. The mean index rises by 0.1106 from 656 to 486 nm, for an Abbe number of 24.2, which doesn't count, since the crystal absorbs at or near those wavelengths.", "Sunlight (AM1.5G) offers 46.7 mA/cm² above the band gap of 1.03 eV, of which a film 500 nm thick on a mirror, with no reflection at its front, absorbs 34.9 by direct transitions. With only the radiative loss of a perfect absorber with that gap, a film's efficiency would be 23.4%."]}, "run_times": {"this_property": ["HSE06 single point with band energies (6 atoms, 135 k-points, bands at 8 k-points): 33 s on 16 vCPUs (AMD EPYC).", "r²SCAN+rVV10 single point with independent-particle optics, 2 runs (6 atoms, 240 k-points): 26 s (1 k-point for the optics, 10 empty bands) and 5.9 min (27 empty bands) on 4 vCPUs (AMD EPYC).", "Together these used 34 vCPU-minutes."]}}